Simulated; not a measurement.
{"material": "monolayer WSSe (S side down) on RuO₂(110)", "family": "contacts to monolayer semiconductors", "design": {"channel": "S-down-WSSe", "contact": "RuO2", "face": null}, "system": "monolayer WSSe (S side down) on RuO₂(110)", "channel": "WSSe (S side down)", "contact": "RuO₂", "contact_structure": "rutile", "contact_face": "(110)", "method": "One unstrained sheet on a slab of the contact, relaxed in r²SCAN+rVV10 by our DFT code, with 0.1 eV of Gaussian smearing, from a structure that the learned potential PET-MAD had chosen and relaxed. The free sheet's HSE06 band edges, with spin–orbit shifts from r²SCAN in VASP, are placed by the electrostatic potential at the sheet's innermost atoms. The values are the cells' weighted mean.", "check_against_measurements": {"summary": "Against published spectra of 18 monolayers on clean conductors (such as those of Bruix et al.), hole barriers were 0.20 eV off (root mean square, and 0.64 at worst), and the change from one channel to another 0.13 eV off, while three monolayer transistors' electron barriers (Xing et al. and Liu et al.) were 0.16 to 0.63 eV under the calculated ones. The change from one contact to another is much less sure: in those spectra it was 0.23 eV off, no better than predicting no change (0.20), and in devices, mostly of thicker flakes that were calculated as one sheet, it was 0.34 eV off against 0.42, a gain that rests on one laboratory's series, with only 5 of 14 large calculated changes measured at half their size or more. One more measured contact gave no result, as its relaxation didn't settle. A later comparison, with one spectrum each of MoSSe, WSSe, PtTe₂, phosphorene, arsenene and PbI₂ (such as that of Sakano et al.), was worse: their hole barriers were 0.38 eV off (0.73 for phosphorene), and a change of channel 0.41 eV, against 0.73 for predicting none. Beyond those, only the dichalcogenides of Mo and W, PtSe₂, InSe and GaSe were compared. The other properties, the metallic compounds and most of the other contacts weren't.", "properties": {"electron barrier": {"bar": "missed, with an error of 0.23 eV in a change of contact in spectra, against 0.20 for predicting no change, though it met the bar in devices and, over all the spectra, for a change of channel", "least_change_taken_as_resolved": "0.45 eV"}, "hole barrier": {"bar": "missed, with an error of 0.23 eV in a change of contact in spectra, against 0.20 for predicting no change, though it met the bar in devices and, over all the spectra, for a change of channel", "least_change_taken_as_resolved": "0.45 eV"}}, "failed": {"a barrier's change between two contacts, against spectra": "an error in a change of 0.23 eV, against a bar of 0.40 and 0.20 for predicting no change, though it beat that against devices"}}, "limits": "This is an ideal, clean and static contact to an undoped sheet, unlike a metal that is evaporated straight onto one. The free sheet's edges are moved rigidly, which leaves out the contact's screening of the gap and the mixing of their states. Barriers read from transistors can be far lower. Only pure Fe, Co and Ni have spin, and no charge density wave is looked for, though a contact's free top layer can relax into one. The sheet can shift one thin slab's work function by up to about 0.3 eV.", "notes": ["its edges are moved with the potential at its middle, so once carriers enter a band that lies on one side, the barriers can be off by about 0.3 eV"], "definitions": "The electron barrier is the sheet's conduction edge less the Fermi level, and the hole barrier the Fermi level less its valence edge. The spacing is between the two facing planes of atoms. The work of separation parts the two without letting either relax.", "free_sheet": {"structure": "Janus 2H", "lattice_A": [3.233, 3.233], "ionisation_energy_eV": 5.964, "electron_affinity_eV": 4.034}, "values": {"electron_barrier_eV": 1.384, "hole_barrier_eV": 0.546, "work_function_of_slab_underside_eV": 5.458, "vacuum_level_change_on_adding_sheet_eV": -0.75, "rigid_work_of_separation_J_per_m2": 0.401, "spacing_between_outer_planes_A": 2.372}, "cells": [{"contact_thickness": "9 planes", "contact_strains": [0.0315, -0.0411], "area_A2": 135.78, "weight": 0.5, "values": {"electron_barrier_eV": 1.391, "hole_barrier_eV": 0.539, "work_function_of_slab_underside_eV": 5.449, "vacuum_level_change_on_adding_sheet_eV": -0.733, "rigid_work_of_separation_J_per_m2": 0.4, "spacing_between_outer_planes_A": 2.37}, "largest_force_eV_per_A": 0.016, "structure_from_learned_potential": {"cell_A": [[-1.616, 8.4, 0.0], [-16.165, 0.0, 0.0], [0.0, 0.0, 28.371]], "symbols": ["W", "S", "Se", "W", "S", "Se", "W", "S", "Se", "W", "S", "Se", "W", "S", "Se", "W", "S", "Se", "W", "S", "Se", "W", "S", "Se", "W", "S", "Se", "W", "S", "Se", "W", "S", "Se", "W", "S", "Se", "W", "S", "Se", "W", "S", "Se", "W", "S", "Se", "O", "O", "O", "O", "O", "O", "O", "O", "O", "O", "O", "O", "O", "O", "O", "O", "O", "O", "O", "O", "O", "Ru", "Ru", "Ru", "Ru", "Ru", "Ru", "Ru", "Ru", "Ru", "Ru", "Ru", "Ru", "Ru", "Ru", "O", "O", "O", "O", "O", "O", "O", "O", "O", "O", "O", "O", "O", "O", "O", "O", "O", "O", "O", "O", "O", "O", "O", "O", "O", "O", "O", "O", "Ru", "Ru", "Ru", "Ru", "Ru", "Ru", "Ru", "Ru", "Ru", "Ru", "Ru", "Ru", "Ru", "Ru", "O", "O", "O", "O", "O", "O", "O", "O", "O", "O", "O", "O", "O", "O", "O", "O", "O", "O", "O", "O", "O", "O", "O", "O", "O", "O", "O", "O", "Ru", "Ru", "Ru", "Ru", "Ru", "Ru", "Ru", "Ru", "Ru", "Ru", "Ru", "Ru", "Ru", "Ru", "O", "O", "O", "O", "O", "O", "O"], "positions_A": [[-15.503, -0.089, 19.674], [-15.517, 1.771, 18.163], [-15.5, 1.785, 21.361], [-17.127, 2.718, 19.667], [-17.128, 4.578, 18.124], [-17.116, 4.581, 21.371], [-18.73, 5.509, 19.679], [-18.732, 7.372, 18.173], [-18.743, 7.385, 21.363], [-12.279, -0.086, 19.639], [-12.284, 1.784, 18.111], [-12.264, 1.785, 21.328], [-13.896, 2.716, 19.653], [-13.908, 4.577, 18.135], [-13.879, 4.586, 21.342], [-15.514, 5.515, 19.658], [-15.52, 7.376, 18.118], [-15.496, 7.382, 21.355], [-9.042, -0.078, 19.616], [-9.038, 1.791, 18.093], [-9.037, 1.786, 21.309], [-10.658, 2.717, 19.624], [-10.656, 4.591, 18.108], [-10.655, 4.587, 21.312], [-12.281, 5.522, 19.63], [-12.283, 7.383, 18.107], [-12.264, 7.387, 21.321], [-5.799, -0.08, 19.642], [-5.779, 1.792, 18.14], [-5.819, 1.787, 21.334], [-7.422, 2.724, 19.62], [-7.413, 4.594, 18.091], [-7.427, 4.585, 21.317], [-9.035, 5.521, 19.624], [-9.021, 7.393, 18.115], [-9.047, 7.387, 21.316], [-2.574, -0.079, 19.656], [-2.569, 1.784, 18.12], [-2.575, 1.779, 21.362], [-4.179, 2.716, 19.666], [-4.167, 4.582, 18.161], [-4.202, 4.587, 21.354], [-5.805, 5.522, 19.635], [-5.795, 7.392, 18.106], [-5.811, 7.381, 21.337], [-14.311, 2.403, 15.718], [-7.171, 1.196, 15.727], [-12.458, 4.792, 15.722], [-0.013, 0.018, 15.72], [-5.332, 3.605, 15.726], [-10.621, 7.19, 15.725], [-3.488, 6.016, 15.724], [-0.743, 2.282, 14.599], [-9.753, 1.065, 14.604], [-15.06, 4.679, 14.609], [-4.208, 8.277, 14.591], [-7.904, 3.463, 14.593], [-13.215, 7.071, 14.611], [-6.056, 5.869, 14.59], [-13.586, 0.134, 14.596], [-8.039, 7.321, 14.608], [-11.734, 2.526, 14.598], [-17.051, 6.137, 14.604], [-4.576, 1.327, 14.61], [-9.885, 4.92, 14.605], [-2.732, 3.734, 14.608], [-15.248, 1.207, 14.588], [-8.087, -0.003, 14.597], [-13.396, 3.603, 14.593], [-2.551, 7.206, 14.589], [-6.243, 2.398, 14.594], [-11.549, 5.998, 14.597], [-4.398, 4.803, 14.591], [-0.815, 4.21, 14.457], [-9.819, 2.993, 14.448], [-15.134, 6.607, 14.455], [-2.659, 1.805, 14.458], [-7.97, 5.392, 14.454], [-11.67, 0.6, 14.449], [-6.122, 7.796, 14.455], [-14.318, 2.4, 13.282], [-7.159, 1.2, 13.282], [-12.47, 4.8, 13.282], [0.0, 0.0, 13.282], [-5.311, 3.6, 13.282], [-10.623, 7.2, 13.282], [-3.464, 6.0, 13.282], [-11.662, 0.6, 12.586], [-6.12, 7.8, 12.586], [-9.814, 3.0, 12.586], [-15.126, 6.6, 12.586], [-2.656, 1.8, 12.586], [-7.967, 5.4, 12.586], [-0.808, 4.2, 12.586], [-14.208, 0.5, 11.333], [-8.666, 7.699, 11.333], [-12.36, 2.899, 11.333], [-1.507, 6.499, 11.333], [-5.202, 1.699, 11.333], [-10.513, 5.299, 11.333], [-3.354, 4.099, 11.333], [-12.58, 6.7, 11.333], [-5.421, 5.5, 11.333], [-9.116, 0.7, 11.333], [-14.427, 4.3, 11.333], [-3.574, 7.9, 11.333], [-7.268, 3.1, 11.333], [-16.275, 1.9, 11.333], [-14.202, 7.8, 11.331], [-7.043, 6.6, 11.331], [-10.738, 1.8, 11.331], [-16.049, 5.4, 11.331], [-3.579, 0.6, 11.331], [-8.891, 4.2, 11.331], [-1.732, 3.0, 11.331], [-14.318, 2.4, 11.331], [-7.159, 1.2, 11.331], [-12.47, 4.8, 11.331], [0.0, 0.0, 11.331], [-5.311, 3.6, 11.331], [-10.623, 7.2, 11.331], [-3.464, 6.0, 11.331], [-11.662, 0.6, 10.048], [-6.12, 7.8, 10.048], [-9.814, 3.0, 10.048], [-15.126, 6.6, 10.048], [-2.656, 1.8, 10.048], [-7.967, 5.4, 10.048], [-0.808, 4.2, 10.048], [-10.623, 7.2, 9.411], [-3.464, 6.0, 9.411], [-7.159, 1.2, 9.411], [-12.47, 4.8, 9.411], [0.0, 0.0, 9.411], [-5.311, 3.6, 9.411], [-14.318, 2.4, 9.411], [-13.169, 7.099, 8.052], [-6.01, 5.899, 8.052], [-9.705, 1.1, 8.052], [-15.016, 4.699, 8.052], [-4.162, 8.299, 8.052], [-7.857, 3.499, 8.052], [-0.698, 2.299, 8.052], [-9.924, 4.9, 8.052], [-2.765, 3.7, 8.052], [-8.077, 7.3, 8.052], [-11.772, 2.5, 8.052], [-17.083, 6.1, 8.052], [-4.613, 1.3, 8.052], [-13.619, 0.1, 8.052], [-11.546, 6.0, 8.134], [-4.388, 4.8, 8.134], [-8.082, 0.0, 8.134], [-13.394, 3.6, 8.134], [-2.54, 7.2, 8.134], [-6.235, 2.4, 8.134], [-15.241, 1.2, 8.134], [-11.662, 0.6, 8.134], [-6.12, 7.8, 8.134], [-9.814, 3.0, 8.134], [-15.126, 6.6, 8.134], [-2.656, 1.8, 8.134], [-7.967, 5.4, 8.134], [-0.808, 4.2, 8.134], [-10.623, 7.2, 7.0], [-3.464, 6.0, 7.0], [-7.159, 1.2, 7.0], [-12.47, 4.8, 7.0], [0.0, 0.0, 7.0], [-5.311, 3.6, 7.0], [-14.318, 2.4, 7.0]]}, "structure_after_dft": {"cell_A": [[-1.616, 8.4, 0.0], [-16.165, 0.0, 0.0], [0.0, 0.0, 28.371]], "symbols": ["W", "S", "Se", "W", "S", "Se", "W", "S", "Se", "W", "S", "Se", "W", "S", "Se", "W", "S", "Se", "W", "S", "Se", "W", "S", "Se", "W", "S", "Se", "W", "S", "Se", "W", "S", "Se", "W", "S", "Se", "W", "S", "Se", "W", "S", "Se", "W", "S", "Se", "O", "O", "O", "O", "O", "O", "O", "O", "O", "O", "O", "O", "O", "O", "O", "O", "O", "O", "O", "O", "O", "Ru", "Ru", "Ru", "Ru", "Ru", "Ru", "Ru", "Ru", "Ru", "Ru", "Ru", "Ru", "Ru", "Ru", "O", "O", "O", "O", "O", "O", "O", "O", "O", "O", "O", "O", "O", "O", "O", "O", "O", "O", "O", "O", "O", "O", "O", "O", "O", "O", "O", "O", "Ru", "Ru", "Ru", "Ru", "Ru", "Ru", "Ru", "Ru", "Ru", "Ru", "Ru", "Ru", "Ru", "Ru", "O", "O", "O", "O", "O", "O", "O", "O", "O", "O", "O", "O", "O", "O", "O", "O", "O", "O", "O", "O", "O", "O", "O", "O", "O", "O", "O", "O", "Ru", "Ru", "Ru", "Ru", "Ru", "Ru", "Ru", "Ru", "Ru", "Ru", "Ru", "Ru", "Ru", "Ru", "O", "O", "O", "O", "O", "O", "O"], "positions_A": [[-15.536, -0.105, 19.654], [-15.547, 1.752, 18.128], [-15.531, 1.768, 21.344], [-17.153, 2.693, 19.639], [-17.16, 4.56, 18.095], [-17.149, 4.557, 21.343], [-18.767, 5.495, 19.655], [-18.754, 7.356, 18.146], [-18.775, 7.366, 21.351], [-12.306, -0.107, 19.614], [-12.315, 1.759, 18.076], [-12.291, 1.762, 21.309], [-13.924, 2.693, 19.63], [-13.951, 4.558, 18.114], [-13.908, 4.565, 21.325], [-15.543, 5.492, 19.639], [-15.551, 7.353, 18.091], [-15.521, 7.362, 21.332], [-9.069, -0.102, 19.582], [-9.077, 1.774, 18.054], [-9.066, 1.761, 21.283], [-10.687, 2.697, 19.6], [-10.68, 4.565, 18.077], [-10.682, 4.564, 21.298], [-12.307, 5.493, 19.603], [-12.322, 7.361, 18.072], [-12.291, 7.364, 21.295], [-5.831, -0.098, 19.612], [-5.799, 1.77, 18.106], [-5.853, 1.764, 21.318], [-7.448, 2.698, 19.587], [-7.448, 4.575, 18.052], [-7.456, 4.56, 21.291], [-9.066, 5.499, 19.6], [-9.048, 7.367, 18.076], [-9.077, 7.367, 21.295], [-2.6, -0.105, 19.627], [-2.601, 1.766, 18.087], [-2.602, 1.754, 21.336], [-4.214, 2.696, 19.648], [-4.194, 4.552, 18.134], [-4.236, 4.568, 21.341], [-5.832, 5.496, 19.605], [-5.826, 7.371, 18.066], [-5.843, 7.358, 21.309], [-14.297, 2.418, 15.651], [-7.172, 1.193, 15.793], [-12.443, 4.792, 15.867], [-0.007, -0.005, 15.642], [-5.306, 3.607, 15.614], [-10.635, 7.182, 15.614], [-3.49, 6.013, 15.867], [-0.731, 2.276, 14.566], [-9.73, 1.064, 14.558], [-15.024, 4.685, 14.577], [-4.2, 8.261, 14.56], [-7.887, 3.462, 14.553], [-13.219, 7.063, 14.566], [-6.037, 5.875, 14.563], [-13.583, 0.135, 14.555], [-8.047, 7.327, 14.558], [-11.731, 2.542, 14.555], [-17.075, 6.127, 14.569], [-4.587, 1.327, 14.572], [-9.895, 4.916, 14.566], [-2.717, 3.74, 14.568], [-15.236, 1.206, 14.565], [-8.071, 0.015, 14.582], [-13.343, 3.655, 14.608], [-2.587, 7.153, 14.606], [-6.255, 2.373, 14.59], [-11.587, 5.945, 14.599], [-4.35, 4.85, 14.601], [-0.795, 4.205, 14.439], [-9.808, 2.992, 14.428], [-15.143, 6.606, 14.436], [-2.657, 1.8, 14.447], [-7.964, 5.394, 14.441], [-11.66, 0.603, 14.438], [-6.121, 7.799, 14.435], [-14.318, 2.4, 13.266], [-7.159, 1.2, 13.266], [-12.47, 4.8, 13.266], [0.0, 0.0, 13.266], [-5.311, 3.6, 13.266], [-10.623, 7.2, 13.266], [-3.464, 6.0, 13.266], [-11.662, 0.6, 12.573], [-6.12, 7.8, 12.573], [-9.814, 3.0, 12.573], [-15.126, 6.6, 12.573], [-2.656, 1.8, 12.573], [-7.967, 5.4, 12.573], [-0.808, 4.2, 12.573], [-14.208, 0.5, 11.334], [-8.666, 7.699, 11.334], [-12.36, 2.899, 11.334], [-1.507, 6.499, 11.334], [-5.202, 1.699, 11.334], [-10.513, 5.299, 11.334], [-3.354, 4.099, 11.334], [-12.58, 6.7, 11.334], [-5.421, 5.5, 11.334], [-9.116, 0.7, 11.334], [-14.427, 4.3, 11.334], [-3.574, 7.9, 11.334], [-7.268, 3.1, 11.334], [-16.275, 1.9, 11.334], [-14.202, 7.8, 11.329], [-7.043, 6.6, 11.329], [-10.738, 1.8, 11.329], [-16.049, 5.4, 11.329], [-3.579, 0.6, 11.329], [-8.891, 4.2, 11.329], [-1.732, 3.0, 11.329], [-14.318, 2.4, 11.329], [-7.159, 1.2, 11.329], [-12.47, 4.8, 11.329], [0.0, 0.0, 11.329], [-5.311, 3.6, 11.329], [-10.623, 7.2, 11.329], [-3.464, 6.0, 11.329], [-11.662, 0.6, 10.051], [-6.12, 7.8, 10.051], [-9.814, 3.0, 10.051], [-15.126, 6.6, 10.051], [-2.656, 1.8, 10.051], [-7.967, 5.4, 10.051], [-0.808, 4.2, 10.051], [-10.623, 7.2, 9.44], [-3.464, 6.0, 9.44], [-7.159, 1.2, 9.44], [-12.47, 4.8, 9.44], [0.0, 0.0, 9.44], [-5.311, 3.6, 9.44], [-14.318, 2.4, 9.44], [-13.169, 7.099, 8.07], [-6.01, 5.899, 8.07], [-9.705, 1.1, 8.07], [-15.016, 4.699, 8.07], [-4.162, 8.299, 8.07], [-7.857, 3.499, 8.07], [-0.698, 2.299, 8.07], [-9.924, 4.9, 8.07], [-2.765, 3.7, 8.07], [-8.077, 7.3, 8.07], [-11.772, 2.5, 8.07], [-17.083, 6.1, 8.07], [-4.613, 1.3, 8.07], [-13.619, 0.1, 8.07], [-11.546, 6.0, 8.148], [-4.388, 4.8, 8.148], [-8.082, 0.0, 8.148], [-13.394, 3.6, 8.148], [-2.54, 7.2, 8.148], [-6.235, 2.4, 8.148], [-15.241, 1.2, 8.148], [-11.662, 0.6, 8.148], [-6.12, 7.8, 8.148], [-9.814, 3.0, 8.148], [-15.126, 6.6, 8.148], [-2.656, 1.8, 8.148], [-7.967, 5.4, 8.148], [-0.808, 4.2, 8.148], [-10.623, 7.2, 7.028], [-3.464, 6.0, 7.028], [-7.159, 1.2, 7.028], [-12.47, 4.8, 7.028], [0.0, 0.0, 7.028], [-5.311, 3.6, 7.028], [-14.318, 2.4, 7.028]]}}, {"contact_thickness": "12 planes", "contact_strains": [0.0315, -0.0411], "area_A2": 135.78, "weight": 0.5, "values": {"electron_barrier_eV": 1.376, "hole_barrier_eV": 0.554, "work_function_of_slab_underside_eV": 5.468, "vacuum_level_change_on_adding_sheet_eV": -0.767, "rigid_work_of_separation_J_per_m2": 0.403, "spacing_between_outer_planes_A": 2.373}, "largest_force_eV_per_A": 0.026, "structure_from_learned_potential": {"cell_A": [[-1.616, 8.4, 0.0], [-16.165, 0.0, 0.0], [0.0, 0.0, 31.572]], "symbols": ["W", "S", "Se", "W", "S", "Se", "W", "S", "Se", "W", "S", "Se", "W", "S", "Se", "W", "S", "Se", "W", "S", "Se", "W", "S", "Se", "W", "S", "Se", "W", "S", "Se", "W", "S", "Se", "W", "S", "Se", "W", "S", "Se", "W", "S", "Se", "W", "S", "Se", "O", "O", "O", "O", "O", "O", "O", "O", "O", "O", "O", "O", "O", "O", "O", "O", "O", "O", "O", "O", "O", "Ru", "Ru", "Ru", "Ru", "Ru", "Ru", "Ru", "Ru", "Ru", "Ru", "Ru", "Ru", "Ru", "Ru", "O", "O", "O", "O", "O", "O", "O", "O", "O", "O", "O", "O", "O", "O", "O", "O", "O", "O", "O", "O", "O", "O", "O", "O", "O", "O", "O", "O", "Ru", "Ru", "Ru", "Ru", "Ru", "Ru", "Ru", "Ru", "Ru", "Ru", "Ru", "Ru", "Ru", "Ru", "O", "O", "O", "O", "O", "O", "O", "O", "O", "O", "O", "O", "O", "O", "O", "O", "O", "O", "O", "O", "O", "O", "O", "O", "O", "O", "O", "O", "Ru", "Ru", "Ru", "Ru", "Ru", "Ru", "Ru", "Ru", "Ru", "Ru", "Ru", "Ru", "Ru", "Ru", "O", "O", "O", "O", "O", "O", "O", "O", "O", "O", "O", "O", "O", "O", "O", "O", "O", "O", "O", "O", "O", "O", "O", "O", "O", "O", "O", "O", "Ru", "Ru", "Ru", "Ru", "Ru", "Ru", "Ru", "Ru", "Ru", "Ru", "Ru", "Ru", "Ru", "Ru", "O", "O", "O", "O", "O", "O", "O"], "positions_A": [[-15.499, -0.09, 22.876], [-15.513, 1.77, 21.364], [-15.496, 1.784, 24.562], [-17.123, 2.718, 22.869], [-17.124, 4.577, 21.326], [-17.112, 4.58, 24.572], [-18.726, 5.509, 22.881], [-18.728, 7.372, 21.374], [-18.739, 7.385, 24.565], [-12.275, -0.087, 22.84], [-12.28, 1.783, 21.312], [-12.26, 1.784, 24.53], [-13.892, 2.715, 22.855], [-13.904, 4.576, 21.336], [-13.875, 4.585, 24.543], [-15.51, 5.514, 22.86], [-15.516, 7.375, 21.319], [-15.492, 7.382, 24.557], [-9.038, -0.079, 22.818], [-9.034, 1.79, 21.295], [-9.033, 1.785, 24.511], [-10.654, 2.716, 22.826], [-10.652, 4.59, 21.31], [-10.651, 4.586, 24.513], [-12.277, 5.521, 22.831], [-12.279, 7.382, 21.309], [-12.26, 7.386, 24.523], [-5.795, -0.081, 22.844], [-5.775, 1.791, 21.342], [-5.815, 1.786, 24.536], [-7.418, 2.724, 22.822], [-7.409, 4.593, 21.292], [-7.422, 4.584, 24.519], [-9.031, 5.52, 22.826], [-9.017, 7.392, 21.316], [-9.043, 7.386, 24.518], [-2.57, -0.079, 22.858], [-2.566, 1.784, 21.322], [-2.571, 1.779, 24.564], [-4.175, 2.716, 22.868], [-4.163, 4.581, 21.363], [-4.198, 4.586, 24.556], [-5.801, 5.522, 22.837], [-5.791, 7.392, 21.307], [-5.807, 7.381, 24.539], [-14.312, 2.404, 18.919], [-7.171, 1.197, 18.928], [-12.459, 4.793, 18.923], [-0.013, 0.018, 18.92], [-5.332, 3.605, 18.928], [-10.622, 7.192, 18.926], [-3.487, 6.016, 18.925], [-0.742, 2.282, 17.801], [-9.752, 1.066, 17.805], [-15.06, 4.68, 17.81], [-4.208, 8.277, 17.793], [-7.904, 3.464, 17.795], [-13.214, 7.073, 17.811], [-6.056, 5.869, 17.792], [-13.586, 0.135, 17.799], [-8.038, 7.321, 17.811], [-11.734, 2.528, 17.801], [-17.051, 6.138, 17.806], [-4.576, 1.327, 17.812], [-9.885, 4.922, 17.808], [-2.732, 3.734, 17.81], [-15.248, 1.207, 17.789], [-8.087, -0.002, 17.798], [-13.397, 3.604, 17.794], [-2.55, 7.206, 17.79], [-6.243, 2.399, 17.795], [-11.549, 5.999, 17.798], [-4.398, 4.802, 17.792], [-0.815, 4.21, 17.658], [-9.819, 2.994, 17.649], [-15.134, 6.608, 17.656], [-2.659, 1.805, 17.659], [-7.969, 5.392, 17.655], [-11.669, 0.602, 17.65], [-6.122, 7.796, 17.656], [-14.318, 2.4, 16.481], [-7.159, 1.2, 16.481], [-12.47, 4.8, 16.481], [0.0, 0.0, 16.481], [-5.311, 3.6, 16.481], [-10.623, 7.2, 16.481], [-3.464, 6.0, 16.481], [-11.662, 0.6, 15.787], [-6.12, 7.8, 15.787], [-9.814, 3.0, 15.787], [-15.126, 6.6, 15.787], [-2.656, 1.8, 15.787], [-7.967, 5.4, 15.787], [-0.808, 4.2, 15.787], [-14.208, 0.5, 14.531], [-8.666, 7.699, 14.531], [-12.36, 2.899, 14.531], [-1.507, 6.499, 14.531], [-5.202, 1.699, 14.531], [-10.513, 5.299, 14.531], [-3.354, 4.099, 14.531], [-12.58, 6.7, 14.531], [-5.421, 5.5, 14.531], [-9.116, 0.7, 14.531], [-14.427, 4.3, 14.531], [-3.574, 7.9, 14.531], [-7.268, 3.1, 14.531], [-16.275, 1.9, 14.531], [-14.202, 7.8, 14.536], [-7.043, 6.6, 14.536], [-10.738, 1.8, 14.536], [-16.049, 5.4, 14.536], [-3.579, 0.6, 14.536], [-8.891, 4.2, 14.536], [-1.732, 3.0, 14.536], [-14.318, 2.4, 14.536], [-7.159, 1.2, 14.536], [-12.47, 4.8, 14.536], [0.0, 0.0, 14.536], [-5.311, 3.6, 14.536], [-10.623, 7.2, 14.536], [-3.464, 6.0, 14.536], [-11.662, 0.6, 13.28], [-6.12, 7.8, 13.28], [-9.814, 3.0, 13.28], [-15.126, 6.6, 13.28], [-2.656, 1.8, 13.28], [-7.967, 5.4, 13.28], [-0.808, 4.2, 13.28], [-10.623, 7.2, 12.587], [-3.464, 6.0, 12.587], [-7.159, 1.2, 12.587], [-12.47, 4.8, 12.587], [0.0, 0.0, 12.587], [-5.311, 3.6, 12.587], [-14.318, 2.4, 12.587], [-13.169, 7.099, 11.335], [-6.01, 5.899, 11.335], [-9.705, 1.1, 11.335], [-15.016, 4.699, 11.335], [-4.162, 8.299, 11.335], [-7.857, 3.499, 11.335], [-0.698, 2.299, 11.335], [-9.924, 4.9, 11.335], [-2.765, 3.7, 11.335], [-8.077, 7.3, 11.335], [-11.772, 2.5, 11.335], [-17.083, 6.1, 11.335], [-4.613, 1.3, 11.335], [-13.619, 0.1, 11.335], [-11.546, 6.0, 11.328], [-4.388, 4.8, 11.328], [-8.082, 0.0, 11.328], [-13.394, 3.6, 11.328], [-2.54, 7.2, 11.328], [-6.235, 2.4, 11.328], [-15.241, 1.2, 11.328], [-11.662, 0.6, 11.328], [-6.12, 7.8, 11.328], [-9.814, 3.0, 11.328], [-15.126, 6.6, 11.328], [-2.656, 1.8, 11.328], [-7.967, 5.4, 11.328], [-0.808, 4.2, 11.328], [-10.623, 7.2, 10.052], [-3.464, 6.0, 10.052], [-7.159, 1.2, 10.052], [-12.47, 4.8, 10.052], [0.0, 0.0, 10.052], [-5.311, 3.6, 10.052], [-14.318, 2.4, 10.052], [-7.967, 5.4, 9.41], [-0.808, 4.2, 9.41], [-6.12, 7.8, 9.41], [-9.814, 3.0, 9.41], [-15.126, 6.6, 9.41], [-2.656, 1.8, 9.41], [-11.662, 0.6, 9.41], [-10.513, 5.299, 8.054], [-3.354, 4.099, 8.054], [-8.666, 7.699, 8.054], [-12.36, 2.899, 8.054], [-1.507, 6.499, 8.054], [-5.202, 1.699, 8.054], [-14.208, 0.5, 8.054], [-7.268, 3.1, 8.054], [-16.275, 1.9, 8.054], [-5.421, 5.5, 8.054], [-9.116, 0.7, 8.054], [-14.427, 4.3, 8.054], [-3.574, 7.9, 8.054], [-12.58, 6.7, 8.054], [-8.891, 4.2, 8.135], [-1.732, 3.0, 8.135], [-7.043, 6.6, 8.135], [-10.738, 1.8, 8.135], [-16.049, 5.4, 8.135], [-3.579, 0.6, 8.135], [-14.202, 7.8, 8.135], [-10.623, 7.2, 8.135], [-3.464, 6.0, 8.135], [-7.159, 1.2, 8.135], [-12.47, 4.8, 8.135], [0.0, 0.0, 8.135], [-5.311, 3.6, 8.135], [-14.318, 2.4, 8.135], [-7.967, 5.4, 7.0], [-0.808, 4.2, 7.0], [-6.12, 7.8, 7.0], [-9.814, 3.0, 7.0], [-15.126, 6.6, 7.0], [-2.656, 1.8, 7.0], [-11.662, 0.6, 7.0]]}, "structure_after_dft": {"cell_A": [[-1.616, 8.4, 0.0], [-16.165, 0.0, 0.0], [0.0, 0.0, 31.572]], "symbols": ["W", "S", "Se", "W", "S", "Se", "W", "S", "Se", "W", "S", "Se", "W", "S", "Se", "W", "S", "Se", "W", "S", "Se", "W", "S", "Se", "W", "S", "Se", "W", "S", "Se", "W", "S", "Se", "W", "S", "Se", "W", "S", "Se", "W", "S", "Se", "W", "S", "Se", "O", "O", "O", "O", "O", "O", "O", "O", "O", "O", "O", "O", "O", "O", "O", "O", "O", "O", "O", "O", "O", "Ru", "Ru", "Ru", "Ru", "Ru", "Ru", "Ru", "Ru", "Ru", "Ru", "Ru", "Ru", "Ru", "Ru", "O", "O", "O", "O", "O", "O", "O", "O", "O", "O", "O", "O", "O", "O", "O", "O", "O", "O", "O", "O", "O", "O", "O", "O", "O", "O", "O", "O", "Ru", "Ru", "Ru", "Ru", "Ru", "Ru", "Ru", "Ru", "Ru", "Ru", "Ru", "Ru", "Ru", "Ru", "O", "O", "O", "O", "O", "O", "O", "O", "O", "O", "O", "O", "O", "O", "O", "O", "O", "O", "O", "O", "O", "O", "O", "O", "O", "O", "O", "O", "Ru", "Ru", "Ru", "Ru", "Ru", "Ru", "Ru", "Ru", "Ru", "Ru", "Ru", "Ru", "Ru", "Ru", "O", "O", "O", "O", "O", "O", "O", "O", "O", "O", "O", "O", "O", "O", "O", "O", "O", "O", "O", "O", "O", "O", "O", "O", "O", "O", "O", "O", "Ru", "Ru", "Ru", "Ru", "Ru", "Ru", "Ru", "Ru", "Ru", "Ru", "Ru", "Ru", "Ru", "Ru", "O", "O", "O", "O", "O", "O", "O"], "positions_A": [[-15.531, -0.1, 22.862], [-15.541, 1.758, 21.338], [-15.526, 1.773, 24.553], [-17.147, 2.699, 22.848], [-17.154, 4.566, 21.304], [-17.144, 4.563, 24.551], [-18.762, 5.501, 22.862], [-18.75, 7.361, 21.352], [-18.77, 7.372, 24.558], [-12.3, -0.1, 22.824], [-12.309, 1.765, 21.287], [-12.286, 1.768, 24.52], [-13.919, 2.699, 22.84], [-13.945, 4.564, 21.324], [-13.903, 4.571, 24.535], [-15.538, 5.498, 22.848], [-15.545, 7.359, 21.3], [-15.517, 7.368, 24.542], [-9.063, -0.096, 22.792], [-9.072, 1.781, 21.265], [-9.06, 1.768, 24.494], [-10.682, 2.704, 22.811], [-10.675, 4.571, 21.287], [-10.676, 4.57, 24.508], [-12.301, 5.499, 22.813], [-12.316, 7.367, 21.282], [-12.285, 7.371, 24.505], [-5.825, -0.092, 22.822], [-5.793, 1.777, 21.317], [-5.846, 1.77, 24.528], [-7.442, 2.704, 22.797], [-7.443, 4.581, 21.262], [-7.45, 4.566, 24.501], [-9.06, 5.506, 22.81], [-9.042, 7.373, 21.287], [-9.071, 7.373, 24.506], [-2.595, -0.099, 22.835], [-2.595, 1.772, 21.296], [-2.596, 1.76, 24.544], [-4.207, 2.703, 22.856], [-4.189, 4.559, 21.34], [-4.23, 4.574, 24.549], [-5.826, 5.503, 22.814], [-5.821, 7.378, 21.275], [-5.837, 7.364, 24.518], [-14.298, 2.426, 18.865], [-7.177, 1.189, 19.034], [-12.443, 4.798, 19.07], [0.001, -0.004, 18.844], [-5.318, 3.592, 18.823], [-10.629, 7.188, 18.827], [-3.49, 6.011, 19.035], [-0.732, 2.276, 17.777], [-9.729, 1.066, 17.769], [-15.03, 4.688, 17.79], [-4.2, 8.262, 17.777], [-7.895, 3.458, 17.77], [-13.215, 7.066, 17.77], [-6.042, 5.868, 17.771], [-13.577, 0.14, 17.767], [-8.043, 7.327, 17.77], [-11.73, 2.544, 17.773], [-17.066, 6.127, 17.783], [-4.587, 1.321, 17.787], [-9.894, 4.919, 17.772], [-2.722, 3.736, 17.774], [-15.229, 1.212, 17.772], [-8.063, 0.021, 17.794], [-13.342, 3.661, 17.824], [-2.578, 7.16, 17.814], [-6.27, 2.354, 17.809], [-11.58, 5.954, 17.8], [-4.366, 4.828, 17.796], [-0.799, 4.204, 17.649], [-9.81, 2.994, 17.638], [-15.139, 6.609, 17.645], [-2.658, 1.799, 17.655], [-7.965, 5.392, 17.65], [-11.657, 0.606, 17.647], [-6.118, 7.795, 17.645], [-14.318, 2.4, 16.473], [-7.159, 1.2, 16.473], [-12.47, 4.8, 16.473], [0.0, 0.0, 16.473], [-5.311, 3.6, 16.473], [-10.623, 7.2, 16.473], [-3.464, 6.0, 16.473], [-11.662, 0.6, 15.788], [-6.12, 7.8, 15.788], [-9.814, 3.0, 15.788], [-15.126, 6.6, 15.788], [-2.656, 1.8, 15.788], [-7.967, 5.4, 15.788], [-0.808, 4.2, 15.788], [-14.208, 0.5, 14.54], [-8.666, 7.699, 14.54], [-12.36, 2.899, 14.54], [-1.507, 6.499, 14.54], [-5.202, 1.699, 14.54], [-10.513, 5.299, 14.54], [-3.354, 4.099, 14.54], [-12.58, 6.7, 14.54], [-5.421, 5.5, 14.54], [-9.116, 0.7, 14.54], [-14.427, 4.3, 14.54], [-3.574, 7.9, 14.54], [-7.268, 3.1, 14.54], [-16.275, 1.9, 14.54], [-14.202, 7.8, 14.542], [-7.043, 6.6, 14.542], [-10.738, 1.8, 14.542], [-16.049, 5.4, 14.542], [-3.579, 0.6, 14.542], [-8.891, 4.2, 14.542], [-1.732, 3.0, 14.542], [-14.318, 2.4, 14.542], [-7.159, 1.2, 14.542], [-12.47, 4.8, 14.542], [0.0, 0.0, 14.542], [-5.311, 3.6, 14.542], [-10.623, 7.2, 14.542], [-3.464, 6.0, 14.542], [-11.662, 0.6, 13.288], [-6.12, 7.8, 13.288], [-9.814, 3.0, 13.288], [-15.126, 6.6, 13.288], [-2.656, 1.8, 13.288], [-7.967, 5.4, 13.288], [-0.808, 4.2, 13.288], [-10.623, 7.2, 12.605], [-3.464, 6.0, 12.605], [-7.159, 1.2, 12.605], [-12.47, 4.8, 12.605], [0.0, 0.0, 12.605], [-5.311, 3.6, 12.605], [-14.318, 2.4, 12.605], [-13.169, 7.099, 11.354], [-6.01, 5.899, 11.354], [-9.705, 1.1, 11.354], [-15.016, 4.699, 11.354], [-4.162, 8.299, 11.354], [-7.857, 3.499, 11.354], [-0.698, 2.299, 11.354], [-9.924, 4.9, 11.354], [-2.765, 3.7, 11.354], [-8.077, 7.3, 11.354], [-11.772, 2.5, 11.354], [-17.083, 6.1, 11.354], [-4.613, 1.3, 11.354], [-13.619, 0.1, 11.354], [-11.546, 6.0, 11.347], [-4.388, 4.8, 11.347], [-8.082, 0.0, 11.347], [-13.394, 3.6, 11.347], [-2.54, 7.2, 11.347], [-6.235, 2.4, 11.347], [-15.241, 1.2, 11.347], [-11.662, 0.6, 11.347], [-6.12, 7.8, 11.347], [-9.814, 3.0, 11.347], [-15.126, 6.6, 11.347], [-2.656, 1.8, 11.347], [-7.967, 5.4, 11.347], [-0.808, 4.2, 11.347], [-10.623, 7.2, 10.07], [-3.464, 6.0, 10.07], [-7.159, 1.2, 10.07], [-12.47, 4.8, 10.07], [0.0, 0.0, 10.07], [-5.311, 3.6, 10.07], [-14.318, 2.4, 10.07], [-7.967, 5.4, 9.455], [-0.808, 4.2, 9.455], [-6.12, 7.8, 9.455], [-9.814, 3.0, 9.455], [-15.126, 6.6, 9.455], [-2.656, 1.8, 9.455], [-11.662, 0.6, 9.455], [-10.513, 5.299, 8.087], [-3.354, 4.099, 8.087], [-8.666, 7.699, 8.087], [-12.36, 2.899, 8.087], [-1.507, 6.499, 8.087], [-5.202, 1.699, 8.087], [-14.208, 0.5, 8.087], [-7.268, 3.1, 8.087], [-16.275, 1.9, 8.087], [-5.421, 5.5, 8.087], [-9.116, 0.7, 8.087], [-14.427, 4.3, 8.087], [-3.574, 7.9, 8.087], [-12.58, 6.7, 8.087], [-8.891, 4.2, 8.17], [-1.732, 3.0, 8.17], [-7.043, 6.6, 8.17], [-10.738, 1.8, 8.17], [-16.049, 5.4, 8.17], [-3.579, 0.6, 8.17], [-14.202, 7.8, 8.17], [-10.623, 7.2, 8.17], [-3.464, 6.0, 8.17], [-7.159, 1.2, 8.17], [-12.47, 4.8, 8.17], [0.0, 0.0, 8.17], [-5.311, 3.6, 8.17], [-14.318, 2.4, 8.17], [-7.967, 5.4, 7.048], [-0.808, 4.2, 7.048], [-6.12, 7.8, 7.048], [-9.814, 3.0, 7.048], [-15.126, 6.6, 7.048], [-2.656, 1.8, 7.048], [-11.662, 0.6, 7.048]]}}], "notes_on_the_results": {"notes": ["the sheet is polar, so its ionisation energy and affinity are those of the side that faces the contact; on the free sheet's far side the vacuum level differs from that side's by −0.71 eV, in r²SCAN"]}, "run_times": ["starting structure from the learned potential PET-MAD, 2 runs (171 to 213 atoms): 143 to 175 s each on 16 vCPUs (AMD EPYC).", "r²SCAN+rVV10 relaxation in our DFT code, 3 runs (171 to 213 atoms): 4,110 to 5,851 s each on 60 vCPUs (AMD EPYC, Intel Xeon).", "r²SCAN+rVV10 single point in our DFT code, 2 runs (171 to 213 atoms): 616 to 869 s each on 60 vCPUs (Intel Xeon).", "r²SCAN+rVV10 single points on the whole and its two parts in our DFT code, 2 runs (171 to 213 atoms): 399 to 822 s each on 60 vCPUs (AMD EPYC, Intel Xeon)."]}